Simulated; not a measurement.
{"formula": "FeGe", "space_group": "P2_12_12_1", "property": "relaxed structure and ground state", "method": {"name": "PBE0", "program": "dft", "in_general": "The crystal is relaxed with density functional theory in a plane-wave PAW code, using PBE0, a hybrid functional with a quarter of exact exchange, with spin. DFT starts from a learned potential's guess (PET-MAD or PET-OMat) where that lies near the starting structure, and from the starting structure too where the guess goes far. A few collinear magnetic orders are tried wherever a moment survives, and the relaxation keeps the starting symmetry unless such an order lowers it. All this is at 0 K, for perfectly ordered crystals, without zero-point energy, spin–orbit coupling, a Hubbard U or long-range dispersion forces. Here r²SCAN relaxes each crystal first and searches its magnetic orders. PBE0 then relaxes it again on a coarser k-mesh, and its energy is corrected to the usual mesh by the change that r²SCAN shows between the two. In HSE06, where we tested it, that leaves an error of about 2 meV per atom in an insulator, and up to 20 in a metal. Where both functionals give a crystal no moments and a gap of over 0.15 eV, and r²SCAN shows that the coarser mesh displaces its structure, that is corrected in the same way.", "caveats": ["In a magnetic alloy or element, PBE0 has several states of the d orbitals, and one of lower symmetry may lie below this one. In our tests in HSE06 one did in four of eight such metals, by 0.04 to 0.21 eV per atom. Opposed spins can themselves lower the symmetry and reach such a state, so the difference between the two orders may be off by as much."]}, "notes": ["In a magnetic alloy or element, PBE0 has several states of the d orbitals, and one of lower symmetry may lie below this one. In our tests in HSE06 one did in four of eight such metals, by 0.04 to 0.21 eV per atom. Opposed spins can themselves lower the symmetry and reach such a state, so the difference between the two orders may be off by as much.", "PBE0 began from r²SCAN's result, and ran on a coarser k-mesh. Its energy is corrected to the usual mesh by the change that r²SCAN shows between the two, which in a metal leaves it uncertain by 5 to 20 meV per atom."], "values": {"volume_Å3_per_atom": 13.87, "density_g_per_cm3": 7.69, "formation_energy_eV_per_atom": 0.119, "band_gap_eV": 0.0, "magnetic_order": "antiferromagnetic", "net_spin_moment_μB_per_formula_unit": 0.0, "largest_atomic_spin_moment_μB": 2.87}, "structure": {"cell": {"a": 4.727, "b": 4.81, "c": 4.881}, "sites": [["Fe", "4a", 0.1091, 0.1318, 0.0991], ["Ge", "4a", 0.0859, 0.6128, 0.9134]], "relaxed_in": "PBE0", "starting_structure": "a measured one from the Crystallography Open Database", "before_relaxation": {"space_group": "P2_13", "cell": {"a": 4.689}, "sites": [["Fe", "4a", 0.115, 0.115, 0.115], ["Ge", "4a", 0.408, 0.408, 0.408]]}}, "measured": ["Measured at an unlisted temperature, in space group P2_13: a = 4.689 Å (Lebech et al., Journal of Physics: Condensed Matter 1, 6105, 1989; COD 1524803). The relaxed volume is 7.7% larger. The relaxed crystal is less symmetric than the measured one: its cell's shape differs by strains of up to 1.6%, and its atoms are displaced by up to 0.11 Å."], "notes_on_the_results": {"notes": ["Relaxed FeGe: space group P2_12_12_1, 8 atoms in the primitive cell, 13.87 Å³ per atom, 7.69 g/cm³", "The crystal began in space group P2_13 with 8 atoms in the primitive cell, and lost some of that symmetry.", "Neighbours: Fe has 7 Ge at 2.44 to 2.74 Å and 6 Fe (2 at 2.80, 2 at 3.00 and 2 at 3.06 Å). Ge has 7 Fe at 2.44 to 2.74 Å and 2 Ge at 2.84 Å.", "Formation energy: 0.119 eV per atom, from ferromagnetic bcc Fe (space group Im-3m) and Ge (space group Fd-3m).", "Magnetism: antiferromagnetic, with no net moment. Spins are parallel out to 2.80 Å, and opposed in all of the Fe–Fe pairs at 3.00 Å and in all at 3.06 Å. The spins form alternating (100) layers, 1.0 to 1.3 Å apart. The moments within atomic spheres, whose radii are about 0.4 of each atom's shortest bond and so grow with it, are Fe ±2.87 μB. r²SCAN searched the magnetic orders from 15 collinear starts, and its best with opposed spins was then relaxed in PBE0, as were parallel spins. In PBE0 it lies 42 meV per Fe below them, give or take 40 on these k-meshes. In r²SCAN itself, the best order with opposed spins lies 16.3 meV per Fe below parallel spins.", "r²SCAN had relaxed the crystal to 13.16 Å³ per atom.", "Band gap (PBE0): none, so it is a metal."]}, "run_times": {"this_calculation": ["r²SCAN single point, 11 runs (8 atoms): from 7 s to 35 s (both of those: 250 k-points, spin-polarised, light settings) on 4 vCPUs, summing to 3.0 min.", "r²SCAN single point, 16 runs (spin-polarised): from 10 s (8 atoms, 432 k-points, light settings) to 42 s (16 atoms, 432 k-points) on 16 vCPUs, summing to 5.4 min.", "r²SCAN relaxation, 5 runs (spin-polarised): from 13 s (8 atoms, 432 k-points, 7 steps) to 70 s (16 atoms, 180 k-points, 8 steps) on 16 vCPUs (AMD EPYC), summing to 3.5 min.", "PBE0 single point, 6 runs (8 atoms, 108 k-points, spin-polarised): 77 s to 7.3 min each on 16 vCPUs (AMD EPYC), summing to 22 min.", "PBE0 relaxation, 2 runs (8 atoms, 108 k-points, spin-polarised, 5 steps): 3.2 to 12 min each on 16 vCPUs (AMD EPYC).", "Together these used 13 vCPU-hours."]}}